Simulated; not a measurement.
{"material": "amorphous Al₅₁Si₃₆B₁₃ oxide", "family": "silicate glasses and oxynitrides", "design": {"base": "Al", "second": "Si", "second_percent": 36, "third": "B", "third_percent": 13, "fourth": null, "fourth_percent": 0, "nitrogen": 0}, "nominal_atomic_percent": {"Al": 19.03, "B": 4.85, "O": 62.69, "Si": 13.43}, "method": "One cell of this glass, which learned potentials quenched from the melt and DFT then relaxed. One cell's values scatter about the glass's. Springs kept the hot anions from pairing. So fast a quench leaves more disorder than a real glass has, and the composition may really crystallise or unmix. VASP then calculated the cells in r²SCAN+rVV10 at one k-point, without spin. A cell counts as relaxed if no force is over 0.15 eV/Å. A learned potential proposes how the ions follow a strain or a field, and directions in which it slides are pinned. That can leave one cell's modulus a fifth too high. The moduli are Voigt's averages, an upper bound. Neighbours are counted within 1.32 times the cation's usual distance to its three nearest anions, and their means are over the cations. The mean bond length averages each kind of bond's median. The formation energy is from the elements' crystals and molecules, whose runs had their own cutoff and k-meshes, with no correction. The electrons' responses are plain r²SCAN's. The spectrum is of independent electrons on a finer mesh, with the empty bands raised by HSE06's shift. Tauc's line is fitted where α is 30,000 to 200,000 per cm, and no gap is given where it ends well below the cells' lowest transitions. The index is at 633 nm, from ε∞ in a finite field, with that spectrum's dispersion.", "check_against_measurements": {"summary": "Against measurements on dense films and bulk glasses of oxides and oxynitrides, this method's mean error, and its root-mean-square error in a change, were: density 1% low and 5% (45 cases); Young's modulus 18% low and 21% (29 cases); index 1% high and 3% (34 cases); dielectric constant κ 3% low and 37% (76 cases); Tauc gap 13% low and 23% (31 cases, and 1 with no value). Over amorphous materials of all sorts, they were 1% high and 2% for 50 bond lengths, and 1% high and 13% for 53 coordination numbers. No formation energy or thermal conductivity was compared.", "properties": {"density": {"bar": "met", "least_change_taken_as_resolved": "12%"}, "Young's modulus": {"bar": "missed, with an error in a change of 21% (23% among films), against a bar of 11% and 64% for predicting no change", "least_change_taken_as_resolved": "26%"}, "refractive index": {"bar": "missed, with an error in a change of 4.1% among films, against a bar of 3.5% and 19% for predicting no change", "least_change_taken_as_resolved": "7%"}, "dielectric constant κ": {"bar": "missed, with an error in a change of 37% (45% among films), against a bar of 15% and 90% for predicting no change", "least_change_taken_as_resolved": "57%"}, "Tauc gap": {"bar": "missed, with an error in a change of 23%, against a bar of 9% and 39% for predicting no change", "least_change_taken_as_resolved": "26%"}, "mean bond length": {"bar": "missed, with an error in a change of 2.7% among films, against a bar of 2% and 22% for predicting no change", "least_change_taken_as_resolved": "4%"}, "mean coordination number": {"bar": "missed, with an error in a change of 13% (15% among films), against a bar of 10% and 69% for predicting no change", "least_change_taken_as_resolved": "17%"}}}, "atoms_in_the_cell": {"Al": 19, "B": 5, "O": 64, "Si": 14}, "density_g_per_cm3": 2.685, "youngs_modulus_gpa": 105.521, "mean_coordination": 4.079, "mean_bond_length_angstrom": 1.695, "formation_energy_ev_per_atom": -2.989, "static_dielectric_constant": 5.775, "refractive_index": 1.583, "tauc_gap_ev": 6.431, "bulk_modulus_gpa": 73.305, "shear_modulus_gpa": 41.871, "electronic_dielectric_constant": 2.475, "hse06_gap_between_levels_at_gamma_ev": 5.831, "failures": [], "structure_from_the_learned_potential": {"cubic_cell_side_angstrom": 10.726, "positions_angstrom": {"Al": [[9.248, 2.703, 3.29], [4.067, 4.265, 3.675], [9.575, 5.46, 3.725], [7.631, 3.314, 0.614], [2.601, 6.668, 7.441], [8.74, 9.399, 7.748], [4.96, 4.895, 6.402], [2.09, 6.012, 4.553], [1.146, 4.229, 2.005], [6.613, 8.681, 6.214], [0.724, 2.518, 7.852], [5.066, 0.184, 0.855], [1.338, 9.742, 7.851], [7.162, 4.162, 3.784], [6.37, 2.803, 8.418], [0.32, 7.362, 8.422], [9.602, 10.549, 2.926], [5.063, 2.276, 5.555], [3.612, 8.743, 5.651]], "B": [[0.775, 1.433, 1.763], [8.957, 2.439, 7.815], [0.13, 8.067, 3.412], [4.969, 3.007, 10.661], [4.234, 10.135, 3.181]], "O": [[1.063, 6.126, 1.254], [3.81, 1.197, 6.156], [7.668, 3.084, 2.419], [10.451, 6.407, 9.728], [9.97, 2.365, 8.705], [3.535, 6.943, 1.457], [10.411, 8.854, 7.682], [1.977, 8.046, 8.313], [9.899, 7.16, 3.26], [1.721, 2.389, 2.285], [5.675, 3.942, 4.681], [5.895, 6.372, 0.468], [4.808, 4.569, 2.087], [10.265, 1.454, 2.358], [8.103, 1.718, 0.092], [7.931, 3.308, 7.944], [4.098, 9.169, 4.082], [3.648, 10.216, 0.177], [10.724, 9.39, 3.575], [0.892, 6.024, 7.354], [7.849, 10.071, 6.305], [2.184, 5.603, 9.637], [8.732, 3.89, 4.575], [6.538, 1.412, 5.371], [5.366, 6.717, 3.199], [2.352, 4.847, 3.166], [3.889, 2.508, 3.912], [0.292, 5.615, 4.955], [7.733, 5.832, 3.402], [6.19, 3.474, 10.146], [5.224, 3.266, 7.131], [7.33, 5.887, 8.981], [4.983, 8.658, 6.669], [1.621, 8.674, 0.881], [6.414, 5.858, 6.538], [8.958, 1.536, 6.731], [7.731, 7.924, 7.461], [2.208, 3.262, 8.305], [1.555, 7.519, 3.31], [3.568, 5.033, 5.236], [0.15, 3.592, 6.579], [1.172, 0.463, 0.994], [0.713, 3.956, 0.287], [8.044, 7.762, 10.64], [3.093, 0.2, 2.88], [9.131, 5.783, 6.896], [8.157, 4.997, 0.535], [10.299, 4.131, 2.751], [1.428, 10.282, 9.457], [4.942, 1.915, 0.691], [2.668, 7.241, 5.766], [7.168, 8.044, 4.744], [3.814, 5.403, 7.853], [8.554, 10.31, 9.168], [1.216, 0.915, 7.25], [6.394, 1.106, 8.856], [5.34, 10.402, 2.485], [3.895, 3.712, 10.189], [7.068, 8.236, 2.174], [6.678, 10.158, 0.2], [2.298, 9.81, 6.262], [8.806, 0.905, 4.173], [1.634, 1.334, 4.699], [8.922, 9.88, 1.5]], "Si": [[7.997, 0.864, 5.633], [7.514, 0.559, 9.886], [7.657, 6.25, 7.461], [6.88, 7.265, 3.424], [2.308, 0.726, 6.06], [0.782, 5.463, 10.477], [7.733, 8.992, 0.943], [2.025, 7.378, 1.707], [10.568, 5.121, 6.464], [2.644, 1.604, 3.457], [4.918, 6.137, 1.726], [3.069, 4.382, 8.993], [2.065, 10.091, 0.155], [7.412, 6.232, 10.557]]}}, "structure_relaxed_by_dft": {"cubic_cell_side_angstrom": 10.705, "positions_angstrom": {"Al": [[9.24, 2.699, 3.29], [4.056, 4.257, 3.659], [9.555, 5.455, 3.712], [7.617, 3.31, 0.629], [2.602, 6.655, 7.427], [8.723, 9.382, 7.728], [4.948, 4.88, 6.38], [2.091, 6.003, 4.537], [1.148, 4.212, 1.999], [6.59, 8.667, 6.216], [0.717, 2.513, 7.832], [5.074, 0.192, 0.871], [1.334, 9.721, 7.833], [7.147, 4.147, 3.799], [6.348, 2.81, 8.41], [0.309, 7.335, 8.395], [9.595, 10.535, 2.929], [5.043, 2.27, 5.548], [3.608, 8.728, 5.65]], "B": [[0.778, 1.427, 1.749], [8.932, 2.458, 7.79], [0.135, 8.055, 3.404], [4.949, 3.009, 10.664], [4.255, 10.116, 3.193]], "O": [[1.048, 6.106, 1.242], [3.786, 1.197, 6.144], [7.647, 3.079, 2.428], [10.405, 6.37, 9.691], [9.942, 2.391, 8.69], [3.524, 6.916, 1.422], [10.391, 8.841, 7.671], [1.963, 8.027, 8.3], [9.876, 7.151, 3.252], [1.729, 2.382, 2.268], [5.655, 3.938, 4.685], [5.894, 6.354, 0.458], [4.803, 4.54, 2.068], [10.25, 1.453, 2.355], [8.1, 1.726, 0.092], [7.896, 3.321, 7.9], [4.12, 9.14, 4.088], [3.664, 10.167, 0.217], [0.013, 9.38, 3.586], [0.898, 6.002, 7.332], [7.824, 10.053, 6.296], [2.17, 5.592, 9.615], [8.721, 3.885, 4.58], [6.518, 1.412, 5.345], [5.337, 6.69, 3.186], [2.353, 4.842, 3.147], [3.882, 2.501, 3.908], [0.297, 5.608, 4.932], [7.712, 5.818, 3.406], [6.177, 3.47, 10.142], [5.199, 3.257, 7.124], [7.322, 5.868, 8.961], [4.964, 8.658, 6.692], [1.607, 8.645, 0.851], [6.395, 5.851, 6.518], [8.936, 1.54, 6.717], [7.718, 7.909, 7.446], [2.203, 3.252, 8.279], [1.561, 7.5, 3.293], [3.55, 5.016, 5.226], [0.15, 3.576, 6.55], [1.175, 0.447, 0.996], [0.709, 3.926, 0.282], [8.041, 7.75, 10.621], [3.095, 0.184, 2.892], [9.115, 5.782, 6.866], [8.165, 4.982, 0.533], [10.283, 4.123, 2.747], [1.481, 10.302, 9.42], [4.918, 1.915, 0.716], [2.669, 7.229, 5.753], [7.126, 8.024, 4.744], [3.811, 5.393, 7.837], [8.541, 10.289, 9.15], [1.184, 0.909, 7.225], [6.384, 1.113, 8.84], [5.364, 10.419, 2.51], [3.877, 3.712, 10.182], [7.041, 8.22, 2.17], [6.675, 10.146, 0.211], [2.285, 9.789, 6.242], [8.794, 0.903, 4.167], [1.612, 1.337, 4.679], [8.919, 9.857, 1.508]], "Si": [[7.976, 0.865, 5.62], [7.506, 0.564, 9.87], [7.641, 6.235, 7.441], [6.851, 7.246, 3.418], [2.283, 0.726, 6.042], [0.762, 5.436, 10.45], [7.724, 8.978, 0.947], [2.017, 7.356, 1.688], [10.548, 5.108, 6.436], [2.64, 1.596, 3.446], [4.904, 6.113, 1.704], [3.061, 4.372, 8.975], [2.079, 10.066, 0.151], [7.414, 6.219, 10.534]]}}, "run_times": ["melt and quench on the learned potential PET-MAD-S 1.6 (with VASP's single points, to correct its pressure), 6 runs (99 to 102 atoms): 13,085 to 13,362 s each on 4 vCPUs (AMD EPYC).", "r²SCAN+rVV10 relaxation in VASP, 6 runs (99 to 102 atoms): 189 to 662 s each on 16 vCPUs (AMD EPYC, Intel Xeon).", "r²SCAN response to a field in VASP, 4 runs (99 to 102 atoms): 517 to 1,434 s each on 16 vCPUs (AMD EPYC, Intel Xeon).", "r²SCAN+rVV10 force constants in VASP, 4 runs (99 to 102 atoms): 348 to 772 s each on 16 vCPUs (AMD EPYC, Intel Xeon).", "r²SCAN+rVV10 elastic constants in VASP, 6 runs (99 to 102 atoms): 638 to 885 s each on 16 vCPUs (AMD EPYC, Intel Xeon).", "HSE06 levels in VASP, 4 runs (99 to 102 atoms): 120 to 192 s each on 16 vCPUs (AMD EPYC).", "r²SCAN optical spectrum in VASP, 4 runs (99 to 102 atoms): 402 to 1,094 s each on 16 vCPUs (AMD EPYC, Intel Xeon).", "r²SCAN response to a field in VASP (again, by damped steps, as the Born charges had missed their sum rule), 2 runs (99 to 102 atoms): 1,635 to 2,308 s each on 16 vCPUs (AMD EPYC)."]}